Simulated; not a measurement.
{"formula": "Ta6Nb5Au", "space_group": "Immm", "property": "Bader charges", "method": {"name": "r²SCAN, with Bader's analysis of the density", "program": "our DFT code", "known_error": "In our tests on over 100 crystals, our DFT code's and VASP's mean charges of an element differed by 0.01 e in the median, and by about 0.3 e at most, in perchlorates, where our DFT code's match a calculation with all the electrons."}, "notes": ["Sites are numbered by element in the order of the structure's list, and are given only where an element's atoms differ by 0.05 e or more.", "A Bader charge is not an oxidation state: in a salt it's usually smaller, and in an alloy it also counts how the atoms share the space.", "Our own script averages the atoms' charges, and gives any maximum of the density on a bond between two like atoms of a non-metal or metalloid to those atoms.", "Electrons between the atoms, as in an electride, count as an atom's unless the density has a maximum there.", "The values leave out spin–orbit coupling."], "values": {"mean_charges_e": {"Ta": 0.05, "Nb": 0.26, "Au": -1.6}, "charges_of_unlike_sites_e": {"Ta1": -0.02, "Ta2": 0.09, "Nb1": 0.24, "Nb2": 0.19, "Nb3": 0.33}, "mean_basin_volumes_Å3": {"Ta": 18.1, "Nb": 16.7, "Au": 22.7}}, "structure": {"cell": {"a": 4.766, "b": 9.245, "c": 9.766}, "sites": [["Ta", "4g", 0, 0.2477, 0], ["Ta", "8l", 0, 0.2528, 0.3298], ["Nb", "2b", 0, 0.5, 0.5], ["Nb", "4i", 0, 0, 0.1673], ["Nb", "4j", 0.5, 0, 0.3322], ["Au", "2c", 0.5, 0.5, 0]], "relaxed_in": "r²SCAN", "starting_structure": "a calculated one from the Alexandria database"}, "ground_state": {"method": "r²SCAN", "program": "our DFT code", "energy_above_hull_meV_per_atom": 35, "magnetic_order": "none"}, "run_times": {"this_property": ["Our DFT code, r²SCAN single point with Bader charges (12 atoms, 540 k-points): 26 s on 16 vCPUs (AMD EPYC)."]}}